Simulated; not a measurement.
{"material": "amorphous Hf₇₅Mg₂₅ oxide", "family": "amorphous high-κ oxides", "design": {"base": "Hf", "second": "Mg", "second_percent": 25, "third": null, "third_percent": 0, "fourth": null, "fourth_percent": 0, "nitrogen": 0}, "nominal_atomic_percent": {"Hf": 27.27, "Mg": 9.09, "O": 63.64}, "method": "One cell of this glass, which learned potentials quenched from the melt and DFT then relaxed. One cell's values scatter about the glass's. Springs kept the hot anions from pairing. So fast a quench leaves more disorder than a real glass has, and the composition may really crystallise or unmix. VASP then calculated the cells in r²SCAN+rVV10 at one k-point, without spin. A cell counts as relaxed if no force is over 0.15 eV/Å. A learned potential proposes how the ions follow a strain or a field, and directions in which it slides are pinned. That can leave one cell's modulus a fifth too high. The moduli are Voigt's averages, an upper bound. Neighbours are counted within 1.32 times the cation's usual distance to its three nearest anions, and their means are over the cations. The mean bond length averages each kind of bond's median. The formation energy is from the elements' crystals and molecules, whose runs had their own cutoff and k-meshes, with no correction. The electrons' responses are plain r²SCAN's. The spectrum is of independent electrons on a finer mesh, with the empty bands raised by HSE06's shift. Tauc's line is fitted where α is 30,000 to 200,000 per cm, and no gap is given where it ends well below the cells' lowest transitions. The index is at 633 nm, from ε∞ in a finite field, with that spectrum's dispersion.", "check_against_measurements": {"summary": "Against measurements on dense films and bulk glasses of oxides and oxynitrides, this method's mean error, and its root-mean-square error in a change, were: density 1% low and 5% (45 cases); Young's modulus 18% low and 21% (29 cases); index 1% high and 3% (34 cases); dielectric constant κ 3% low and 37% (76 cases); Tauc gap 13% low and 23% (31 cases, and 1 with no value). Over amorphous materials of all sorts, they were 1% high and 2% for 50 bond lengths, and 1% high and 13% for 53 coordination numbers. No formation energy or thermal conductivity was compared.", "properties": {"density": {"bar": "met", "least_change_taken_as_resolved": "12%"}, "Young's modulus": {"bar": "missed, with an error in a change of 21% (23% among films), against a bar of 11% and 64% for predicting no change", "least_change_taken_as_resolved": "26%"}, "refractive index": {"bar": "missed, with an error in a change of 4.1% among films, against a bar of 3.5% and 19% for predicting no change", "least_change_taken_as_resolved": "7%"}, "dielectric constant κ": {"bar": "missed, with an error in a change of 37% (45% among films), against a bar of 15% and 90% for predicting no change", "least_change_taken_as_resolved": "57%"}, "Tauc gap": {"bar": "missed, with an error in a change of 23%, against a bar of 9% and 39% for predicting no change", "least_change_taken_as_resolved": "26%"}, "mean bond length": {"bar": "missed, with an error in a change of 2.7% among films, against a bar of 2% and 22% for predicting no change", "least_change_taken_as_resolved": "4%"}, "mean coordination number": {"bar": "missed, with an error in a change of 13% (15% among films), against a bar of 10% and 69% for predicting no change", "least_change_taken_as_resolved": "17%"}}}, "atoms_in_the_cell": {"Hf": 27, "Mg": 9, "O": 63}, "density_g_per_cm3": 8.532, "youngs_modulus_gpa": 146.463, "mean_coordination": 6.028, "mean_bond_length_angstrom": 2.087, "formation_energy_ev_per_atom": -3.597, "static_dielectric_constant": 16.051, "refractive_index": 2.027, "tauc_gap_ev": 5.561, "bulk_modulus_gpa": 146.4, "shear_modulus_gpa": 54.927, "electronic_dielectric_constant": 3.998, "hse06_gap_between_levels_at_gamma_ev": 5.323, "failures": [], "structure_from_the_learned_potential": {"cubic_cell_side_angstrom": 10.569, "positions_angstrom": {"Hf": [[7.529, 9.976, 10.265], [1.511, 7.947, 5.219], [9.071, 0.2, 7.633], [8.704, 1.367, 2.241], [8.734, 3.207, 8.937], [4.458, 4.092, 3.227], [4.344, 9.007, 10.182], [0.682, 3.771, 0.443], [5.85, 1.639, 8.228], [6.306, 4.165, 0.765], [9.379, 3.34, 5.733], [6.229, 4.485, 5.944], [1.095, 8.413, 8.891], [1.621, 4.308, 5.648], [2.521, 0.782, 7.683], [1.315, 2.101, 3.081], [8.702, 4.475, 3.025], [6.771, 1.38, 5.011], [3.829, 6.967, 7.691], [2.606, 9.319, 2.389], [3.435, 3.828, 8.381], [9.128, 6.533, 9.654], [7.345, 7.191, 1.797], [5.337, 7.523, 4.932], [3.069, 6.006, 0.42], [5.944, 10.077, 2.499], [10.165, 8.684, 1.477]], "Mg": [[3.817, 1.654, 0.653], [6.313, 9.041, 7.353], [0.509, 0.665, 10.496], [3.688, 10.293, 5.232], [9.319, 6.344, 6.533], [6.299, 5.985, 8.78], [0.627, 6.09, 3.094], [0.419, 0.408, 5.013], [8.609, 8.895, 4.692]], "O": [[8.39, 2.523, 4.065], [8.15, 5.435, 8.116], [9.332, 6.149, 2.08], [7.891, 3.211, 1.516], [5.005, 5.556, 4.516], [2.138, 2.742, 7.224], [4.277, 0.785, 6.91], [4.455, 8.518, 6.457], [10.408, 0.614, 3.099], [7.623, 0.189, 3.611], [5.677, 3.07, 4.518], [4.452, 5.406, 9.332], [8.083, 5.005, 5.153], [7.058, 8.162, 5.654], [5.608, 6.172, 6.872], [4.537, 5.273, 1.514], [2.378, 0.456, 3.565], [3.927, 2.028, 9.273], [8.525, 8.129, 0.244], [2.882, 7.456, 9.463], [2.811, 9.967, 9.155], [1.954, 7.711, 7.161], [7.451, 2.881, 6.572], [5.643, 10.499, 9.392], [0.588, 2.381, 5.065], [6.82, 0.407, 6.787], [1.903, 2.108, 1.064], [9.335, 10.408, 5.752], [4.161, 10.402, 1.382], [6.866, 5.305, 2.556], [3.37, 8.544, 4.17], [2.977, 5.216, 6.943], [1.847, 10.221, 6.121], [8.583, 8.528, 2.753], [10.536, 4.704, 6.713], [5.978, 8.106, 3.118], [0.353, 7.422, 10.54], [6.69, 3.359, 9.51], [3.509, 7.882, 1.222], [10.14, 7.702, 5.285], [5.003, 2.83, 1.694], [1.623, 5.257, 1.62], [2.115, 4.489, 9.802], [7.127, 5.998, 0.023], [9.348, 10.527, 0.721], [9.689, 4.691, 10.109], [5.213, 0.322, 4.194], [0.97, 8.138, 2.981], [8.021, 9.238, 8.434], [1.91, 6.113, 4.699], [2.691, 3.491, 3.889], [10.078, 7.385, 8.132], [9.676, 2.201, 7.417], [7.893, 1.247, 9.07], [10.273, 2.328, 9.956], [6.967, 0.695, 1.241], [5.387, 7.882, 8.844], [10.243, 3.042, 2.131], [10.425, 4.589, 4.168], [0.271, 10.311, 8.634], [5.126, 3.412, 7.321], [1.282, 9.745, 0.906], [6.192, 8.77, 0.762]]}}, "structure_relaxed_by_dft": {"cubic_cell_side_angstrom": 10.557, "positions_angstrom": {"Hf": [[7.524, 9.967, 10.25], [1.509, 7.962, 5.221], [9.049, 0.208, 7.619], [8.695, 1.37, 2.224], [8.727, 3.212, 8.95], [4.459, 4.084, 3.223], [4.346, 9.0, 10.175], [0.683, 3.771, 0.457], [5.85, 1.647, 8.225], [6.299, 4.159, 0.766], [9.373, 3.323, 5.731], [6.219, 4.476, 5.932], [1.097, 8.406, 8.886], [1.623, 4.303, 5.637], [2.529, 0.779, 7.667], [1.326, 2.093, 3.075], [8.699, 4.464, 3.025], [6.767, 1.369, 5.006], [3.818, 6.958, 7.689], [2.607, 9.302, 2.383], [3.423, 3.824, 8.372], [9.118, 6.532, 9.642], [7.334, 7.177, 1.797], [5.318, 7.516, 4.93], [3.058, 5.999, 0.419], [5.953, 10.055, 2.5], [10.15, 8.675, 1.48]], "Mg": [[3.817, 1.649, 0.65], [6.299, 9.036, 7.345], [0.515, 0.657, 10.48], [3.68, 10.281, 5.221], [9.315, 6.335, 6.523], [6.289, 5.977, 8.768], [0.623, 6.095, 3.108], [0.415, 0.403, 4.992], [8.591, 8.9, 4.685]], "O": [[8.38, 2.523, 4.048], [8.14, 5.412, 8.108], [9.321, 6.157, 2.084], [7.903, 3.209, 1.485], [5.001, 5.545, 4.507], [2.138, 2.732, 7.211], [4.284, 0.796, 6.883], [4.436, 8.515, 6.458], [10.401, 0.604, 3.075], [7.618, 0.193, 3.596], [5.674, 3.055, 4.502], [4.441, 5.406, 9.318], [8.076, 4.994, 5.144], [7.037, 8.177, 5.642], [5.602, 6.172, 6.853], [4.527, 5.257, 1.507], [2.378, 0.445, 3.573], [3.915, 2.022, 9.255], [8.515, 8.12, 0.246], [2.877, 7.456, 9.461], [2.811, 9.955, 9.135], [1.95, 7.706, 7.16], [7.437, 2.866, 6.556], [5.633, 10.488, 9.381], [0.577, 2.373, 5.057], [6.826, 0.403, 6.793], [1.907, 2.106, 1.067], [9.298, 10.443, 5.725], [4.159, 10.386, 1.384], [6.854, 5.28, 2.549], [3.375, 8.526, 4.163], [2.976, 5.213, 6.935], [1.837, 10.194, 6.11], [8.553, 8.532, 2.747], [10.523, 4.691, 6.709], [5.967, 8.076, 3.112], [0.349, 7.402, 10.53], [6.676, 3.359, 9.496], [3.513, 7.865, 1.23], [10.122, 7.718, 5.285], [5.0, 2.822, 1.687], [1.618, 5.258, 1.632], [2.115, 4.478, 9.799], [7.125, 5.987, 0.019], [9.342, 10.512, 0.713], [9.699, 4.695, 10.096], [5.215, 0.296, 4.201], [0.957, 8.149, 2.993], [8.011, 9.223, 8.422], [1.903, 6.119, 4.71], [2.69, 3.482, 3.896], [10.066, 7.382, 8.118], [9.66, 2.2, 7.429], [7.881, 1.243, 9.07], [10.255, 2.318, 9.97], [6.96, 0.694, 1.236], [5.389, 7.872, 8.838], [10.238, 3.045, 2.146], [10.421, 4.591, 4.169], [0.268, 10.302, 8.612], [5.126, 3.419, 7.321], [1.289, 9.717, 0.886], [6.187, 8.762, 0.763]]}}, "run_times": ["melt and quench on the learned potential PET-MAD-S 1.6 (with VASP's single points, to correct its pressure), 6 runs (99 atoms): 5,594 to 7,441 s each on 4 vCPUs (AMD EPYC).", "r²SCAN+rVV10 relaxation in VASP, 6 runs (99 atoms): 330 to 657 s each on 16 vCPUs (AMD EPYC).", "r²SCAN response to a field in VASP, 4 runs (99 atoms): 709 to 1,779 s each on 16 vCPUs (AMD EPYC, Intel Xeon).", "r²SCAN+rVV10 force constants in VASP, 4 runs (99 atoms): 484 to 889 s each on 16 vCPUs (AMD EPYC, Intel Xeon).", "r²SCAN+rVV10 elastic constants in VASP, 6 runs (99 atoms): 837 to 1,225 s each on 16 vCPUs (AMD EPYC).", "HSE06 levels in VASP, 4 runs (99 atoms): 158 to 267 s each on 16 vCPUs (AMD EPYC, Intel Xeon).", "r²SCAN optical spectrum in VASP, 4 runs (99 atoms): 450 to 734 s each on 16 vCPUs (AMD EPYC, Intel Xeon)."]}